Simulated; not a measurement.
{"material": "Hf0.5Zr0.5O2 with Sc on 6.25% of the cation sites and compensating vacancies on 1.56% of the O sites, as a (111) film at -3% biaxial strain", "series": ["Hf0.5Zr0.5O2 with 2 X on cation sites and 1 anion vacancy, in a cell of 32 formula units, as a (111) film at -3% strain: the element X changes", "Hf0.5Zr0.5O2 with 2 Sc on cation sites and 1 anion vacancy, in a cell of 32 formula units, as a (111) film: the strain changes", "Fluorite oxides with 2 Sc on cation sites and 1 anion vacancy, in a cell of 32 formula units, as a (111) film at -3% strain: the host changes"], "method": "Plane-wave PAW DFT in our DFT code, with static nuclei, in a neutral periodic cell of 32 formula units, Hf15Zr15Sc2O63. Structures were searched with the learned potential PET-MAD, which also proposed the steps, and relaxed on r²SCAN+rVV10's forces at the k-point (¼, ¼, ¼). Values in r²SCAN, PBEsol and LDA are each relaxed again in that functional, on its own lattice, and HSE06's are single points on the r²SCAN+rVV10 structures. Energies, gaps and charges are taken on four k-points that include Γ, after a search for lower electronic states, which also tries spin in the main method, and in the others if the gap is narrow. A gap is between the last filled and the first empty level there, a defect's included. The smooth cutoff is centred at 570 eV, or 510 eV in HSE06. The film is a bulk cell with no surfaces, whose plane is held at this strain from the same composition's stress-free polar phase (positive is tensile). It can stretch and shear out of that plane. The polar phase's long axis is a, its polar and spacer layers alternate along b, and its polar axis is c. Space groups are those of the pure oxides. The starting state was tested for a plateau by relaxing its atoms further, towards 0.001 eV/Å, and then its cell if they moved, and any fall of over 0.5 meV per formula unit was kept. The reversed states and any minimum on a route weren't tested so. The cations are in one fixed quasi-random arrangement. Coordinations are Hoppe's effective ones, with their weighted bond lengths. The dopants' and vacancies' sites aren't searched again in the reversed state, so it can differ in energy. Uniform reversal is a climbing elastic band on which the rows of anions along c are held in step, as is the ions' net shift along a and b. The atoms are otherwise free. A barrier is its top over the starting state. That top wasn't tested for a second unstable direction, so a lower way may lie beside it. The polarisation is half the charge that a reversal moves along c, by Berry phases. Those phases, and the images' and the reversed state's energies, are at (¼, ¼, ¼). The steepest slope is the field along c at which the band's own path would run downhill throughout. Nothing is relaxed in a field, so it only estimates the intrinsic coercive field. Real films switch by nuclei and moving walls, at lower fields. The free path holds no atoms, and its barrier depends on the cell's size. It was searched with PET-MAD, on which its way between the saddles rests. The other methods have only the saddle that is highest in the main one.", "known_errors": ["The checks against measurements give mean differences, for r²SCAN+rVV10 unless another method is named. Our marks were set beforehand. A value's is in brackets, and changes between compositions or stresses have to be within 50% of their size, with 80% going the right way.", "The polarisation by the tetragonal route, against spontaneous ones inferred from Y-doped HfO2 films: 12% off on 3 values (mark 20%). This met our marks.", "That polarisation, against √3 times the remanent one of (111) HfO2 films with Ce, Y or Zr: 2.1 times as large on 5 values (mark 20%); the changes are 46% off; 2 of 2 go the right way. This missed our marks. A remanent value counts only the part of a film that is polar and switches.", "The steepest slope of a uniform reversal's energy against its polarisation, on the route where it's least, against the coercive fields along c of (111) HfO2 films with Ce, Y or Zr: 7.7 times as large on 5 values (mark 50%). This missed our marks. Films switch by nuclei and moving walls.", "Barriers have no measured values. Other dopants weren't checked, nor the effects of vacancies or strain.", "VASP's r²SCAN+rVV10 differs by 4% on 22 barriers (of 74 meV per formula unit on average).", "In undoped crystals, on 24 barriers (of 106 meV per formula unit on average), the differences from the RPA are 5% for r²SCAN+rVV10, 7% for r²SCAN, 5% for PBEsol, 9% for LDA and 12% for HSE06.", "The free path is searched twice, the second time harder, and the lower sound one is kept. ", "Our DFT code warns that the Berry phases' mesh is coarse, but 2×2×4 k-points changed 15 polarisations by 0.3% at most.", "Another quasi-random arrangement of the dopants changed 48 uniform barriers by 11% on average, and 37 meV per formula unit at most."], "doubts": ["Some of these results are doubtful; see the notes after them."], "starting_state": {"r²SCAN+rVV10": {"a_b_c_A": [5.169, 4.986, 5.037], "angles_deg": [87.6, 87.8, 88.0], "volume_per_cation_site_A3": 32.38, "by_element": {"Sc": {"coordination": 6.3, "bond_A": 2.114, "bader_charge_e": 2.11}, "Hf": {"coordination": 6.7, "bond_A": 2.107, "bader_charge_e": 2.72}, "Zr": {"coordination": 6.7, "bond_A": 2.12, "bader_charge_e": 2.68}, "O": {"coordination": 3.4, "bond_A": 2.113, "bader_charge_e": -1.35}}, "mean_anion_shifts_from_fluorite_A": {"tetragonal_along_a": 0.331, "polar_along_c": 0.284, "antipolar_along_c": 0.279}, "mean_stress_in_the_plane_GPa": -13.0}, "gap_eV": {"r²SCAN+rVV10": 3.86, "HSE06": 4.99}}, "uniform_reversal": {"by the tetragonal structure": {"motion": "The threefold oxygens go back through their fluorite sites, and the same layers end polar.", "barrier_meV_per_formula_unit": {"r²SCAN+rVV10": 23.5, "r²SCAN": 20.8, "PBEsol": 21.1, "LDA": 20.5, "HSE06": 15.9}, "HSE06_along_the_band": {"about": "The r²SCAN+rVV10 top is image 9, where the start is 0. HSE06 was run on each inner image whose r²SCAN+rVV10 energy over the start is positive and exceeds 80% of HSE06's at that top, and its highest counts as its top. Its own path wasn't relaxed.", "energy_by_image_meV_per_formula_unit": {"2": 9.9, "3": 15.9, "4": 10.3, "8": 1.8, "9": 13.6, "10": 9.6}}, "polarisation_uC_per_cm2": {"r²SCAN+rVV10": 54.1, "r²SCAN": 52.5, "PBEsol": 54.5, "LDA": 56.1}, "steepest_slope_as_a_field_there_and_back_MV_per_cm": {"r²SCAN+rVV10": [7.9], "r²SCAN": [6.7, 8.3], "PBEsol": [7.1, 7.7], "LDA": [7.8, 9.2]}, "reversed_state's_energy_meV_per_formula_unit": {"r²SCAN+rVV10": 2.2, "r²SCAN": 2.5, "PBEsol": 1.9, "LDA": 1.6}, "r²SCAN+rVV10": {"band": "It began as a straight one by the undistorted tetragonal structure, since a band by way of the relaxed tetragonal minimum was higher.", "note": "A structure on the way lies below both polar states, so they're only metastable against it.", "polarisation_normal_to_the_film_uC_per_cm2": 32.6, "anions'_mean_travel_against_the_cations_A": 0.564, "effective_charge_of_an_anion_over_that_travel_e": -1.97, "images": {"charge_switched_uC_per_cm2": [0.0, 6.6, 14.4, 24.1, 33.4, 43.5, 52.1, 60.0, 72.8, 85.8, 93.7, 101.2, 108.2], "energy_meV_per_formula_unit": [0.0, 5.1, 16.4, 23.2, 17.3, 2.5, -6.3, -3.1, 23.6, 18.3, 7.9, 2.2], "largest_force_left_eV_per_A": 0.06}}, "top": {"r²SCAN+rVV10": {"a_b_c_A": [5.197, 5.026, 5.047], "angles_deg": [87.0, 87.4, 87.2], "volume_per_cation_site_A3": 32.85, "by_element": {"Sc": {"coordination": 6.1, "bond_A": 2.103, "bader_charge_e": 2.11}, "Hf": {"coordination": 6.4, "bond_A": 2.108, "bader_charge_e": 2.73}, "Zr": {"coordination": 6.5, "bond_A": 2.119, "bader_charge_e": 2.69}, "O": {"coordination": 3.3, "bond_A": 2.114, "bader_charge_e": -1.35}}, "mean_anion_shifts_from_fluorite_A": {"tetragonal_along_a": 0.297, "polar_along_c": -0.16, "antipolar_along_c": -0.145}, "mean_stress_in_the_plane_GPa": -9.7}, "gap_eV": {"r²SCAN+rVV10": 4.26, "HSE06": 5.42}}}, "with the layers changing roles": {"motion": "The spacer layers turn polar as the polar ones turn into spacers. Halfway is the Pbcn structure, or the tetragonal one where the antipolar shift vanishes.", "barrier_meV_per_formula_unit": {"r²SCAN+rVV10": 42.7, "HSE06": 35.3}, "polarisation_uC_per_cm2": {"r²SCAN+rVV10": 56.0, "r²SCAN": 54.0, "PBEsol": 56.3, "LDA": 58.4}, "steepest_slope_as_a_field_there_and_back_MV_per_cm": {"r²SCAN+rVV10": [9.9, 8.0], "r²SCAN": [9.5, 7.1], "PBEsol": [9.7], "LDA": [11.4, 8.8]}, "reversed_state's_energy_meV_per_formula_unit": {"r²SCAN+rVV10": 19.7, "r²SCAN": 20.3, "PBEsol": 20.8, "LDA": 22.1}, "antipolar_shift_near_halfway_A": {"r²SCAN+rVV10": 0.01, "r²SCAN": 0.01, "PBEsol": 0.01, "LDA": 0.01}, "r²SCAN+rVV10": {"note": "A structure on the way lies below both polar states, so they're only metastable against it.", "polarisation_normal_to_the_film_uC_per_cm2": 33.7, "anions'_mean_travel_against_the_cations_A": 0.584, "effective_charge_of_an_anion_over_that_travel_e": -1.97, "images": {"charge_switched_uC_per_cm2": [0.0, 4.3, 8.6, 13.2, 17.9, 23.4, 28.9, 35.1, 41.4, 47.7, 56.1, 62.9, 69.6, 75.8, 82.3, 88.1, 93.4, 98.3, 103.1, 107.6, 112.0], "energy_meV_per_formula_unit": [0.0, 2.3, 7.6, 14.1, 19.5, 22.0, 20.1, 14.1, 4.9, -4.4, -3.8, 20.7, 32.1, 40.0, 42.9, 41.0, 35.5, 28.5, 22.5, 19.7], "largest_force_left_eV_per_A": 0.08}}, "top": {"r²SCAN+rVV10": {"a_b_c_A": [5.186, 5.021, 5.048], "angles_deg": [87.1, 87.5, 87.4], "volume_per_cation_site_A3": 32.76, "by_element": {"Sc": {"coordination": 6.1, "bond_A": 2.116, "bader_charge_e": 2.11}, "Hf": {"coordination": 6.4, "bond_A": 2.101, "bader_charge_e": 2.72}, "Zr": {"coordination": 6.4, "bond_A": 2.118, "bader_charge_e": 2.69}, "O": {"coordination": 3.3, "bond_A": 2.112, "bader_charge_e": -1.35}}, "mean_anion_shifts_from_fluorite_A": {"tetragonal_along_a": 0.295, "polar_along_c": -0.168, "antipolar_along_c": 0.151}, "mean_stress_in_the_plane_GPa": -10.8}, "gap_eV": {"r²SCAN+rVV10": 4.15, "HSE06": 5.27}}}, "across the cation planes": {"motion": "The threefold oxygens go on through a plane of cations, by the Pbcm structure. That moves charge the opposite way to the other two routes.", "barrier_meV_per_formula_unit": {"r²SCAN+rVV10": 126.9, "r²SCAN": 141.0, "HSE06": 155.7}, "polarisation_uC_per_cm2": {"r²SCAN+rVV10": 70.1, "r²SCAN": 71.4, "PBEsol": 70.6}, "steepest_slope_as_a_field_there_and_back_MV_per_cm": {"r²SCAN+rVV10": [16.4, 15.1], "r²SCAN": [17.4, 16.3]}, "reversed_state's_energy_meV_per_formula_unit": {"r²SCAN+rVV10": 11.1, "r²SCAN": 10.4, "PBEsol": 9.9}, "no_field": "In PBEsol the band takes another way, or is too irregular for one.", "r²SCAN+rVV10": {"polarisation_normal_to_the_film_uC_per_cm2": 42.2, "anions'_mean_travel_against_the_cations_A": 0.717, "effective_charge_of_an_anion_over_that_travel_e": -2.01, "images": {"charge_switched_uC_per_cm2": [0.0, 8.5, 19.3, 32.0, 46.2, 61.3, 87.4, 107.6, 123.3, 132.1, 140.1], "energy_meV_per_formula_unit": [0.0, 8.7, 38.3, 79.5, 114.3, 126.9, 115.1, 63.6, 25.2, 14.2, 11.1], "largest_force_left_eV_per_A": 0.06}}, "top": {"r²SCAN+rVV10": {"a_b_c_A": [5.171, 4.949, 4.974], "angles_deg": [88.7, 88.4, 88.3], "volume_per_cation_site_A3": 31.79, "by_element": {"Sc": {"coordination": 5.7, "bond_A": 2.097, "bader_charge_e": 2.1}, "Hf": {"coordination": 6.3, "bond_A": 2.105, "bader_charge_e": 2.71}, "Zr": {"coordination": 6.4, "bond_A": 2.119, "bader_charge_e": 2.67}, "O": {"coordination": 3.2, "bond_A": 2.105, "bader_charge_e": -1.35}}, "mean_anion_shifts_from_fluorite_A": {"tetragonal_along_a": 0.385, "polar_along_c": 0.59, "antipolar_along_c": 0.594}, "mean_stress_in_the_plane_GPa": -9.9}, "gap_eV": {"r²SCAN+rVV10": 3.45, "HSE06": 4.59}}}}, "easiest_uniform_route": {"r²SCAN+rVV10": "by the tetragonal structure", "r²SCAN": "by the tetragonal structure", "HSE06": "by the tetragonal structure"}, "lowest_free_path_found": {"search": "PET-MAD relaxed 14 paths, towards 3 reversed states. The one that was kept, by its r²SCAN+rVV10 top, began as the route by the tetragonal structure, taken as a moving front. It has 2 high summits in PET-MAD, of which r²SCAN+rVV10 refined 1.", "barrier_meV_per_formula_unit": {"r²SCAN+rVV10": 17.0, "r²SCAN": 14.9, "PBEsol": 14.4, "LDA": 12.4, "HSE06": 8.1}, "note": "Its rows of oxygen are in step at its top, as at a saddle of uniform reversal, though a single atom can lead the motion there. That top is lower than the bands above found.", "PET-MAD": {"deepest_well_on_the_way_under_both_polar_states_meV_per_formula_unit": 45}, "r²SCAN+rVV10": {"barrier_eV_per_cell": 0.54, "rows_of_oxygen_at_the_top": {"under a fifth of the way": 0, "on their way": 5, "over four fifths of the way": 3}}, "top": {"r²SCAN+rVV10": {"a_b_c_A": [5.189, 5.025, 5.05], "angles_deg": [87.0, 87.4, 87.3], "volume_per_cation_site_A3": 32.8, "by_element": {"Sc": {"coordination": 6.2, "bond_A": 2.107, "bader_charge_e": 2.11}, "Hf": {"coordination": 6.5, "bond_A": 2.112, "bader_charge_e": 2.73}, "Zr": {"coordination": 6.5, "bond_A": 2.12, "bader_charge_e": 2.69}, "O": {"coordination": 3.3, "bond_A": 2.117, "bader_charge_e": -1.35}}, "mean_anion_shifts_from_fluorite_A": {"tetragonal_along_a": 0.302, "polar_along_c": -0.182, "antipolar_along_c": -0.166}, "mean_stress_in_the_plane_GPa": -9.8}, "gap_eV": {"r²SCAN+rVV10": 4.26, "HSE06": 5.42}}}, "changes": {"from": "Hf0.5Zr0.5O2 with Sc on 6.25% of the cation sites and compensating vacancies on 1.56% of the O sites, as a (111) film at 0% biaxial strain", "the barrier to uniform reversal by the tetragonal structure, in meV per formula unit": {"r²SCAN+rVV10": -24.8, "r²SCAN": -27.8, "PBEsol": -25.1, "LDA": -22.3, "HSE06": -30.9, "methods_agree_on_the_sign": "yes"}, "the barrier to uniform reversal with the layers changing roles, in meV per formula unit": {"r²SCAN+rVV10": -10.5, "HSE06": -15.9, "methods_agree_on_the_sign": "yes"}, "the barrier to uniform reversal across the cation planes, in meV per formula unit": {"r²SCAN+rVV10": -24.5, "r²SCAN": -20.1, "HSE06": -22.1, "methods_agree_on_the_sign": "yes among these, but there is no value in PBEsol and LDA"}, "the barrier on the lowest free path found, in meV per formula unit": {"r²SCAN+rVV10": -28.0, "r²SCAN": -30.9, "PBEsol": -28.5, "LDA": -26.3, "HSE06": -35.8, "methods_agree_on_the_sign": "yes"}, "the polarisation that reverses by the tetragonal structure, in μC/cm²": {"r²SCAN+rVV10": 4.0, "r²SCAN": 4.1, "PBEsol": 3.8, "LDA": 3.5, "methods_agree_on_the_sign": "yes"}, "the polarisation that reverses across the cation planes, in μC/cm²": {"r²SCAN+rVV10": 3.3, "r²SCAN": 3.6, "PBEsol": 4.1, "methods_agree_on_the_sign": "yes among these, but there is no value in LDA"}}, "r²SCAN+rVV10_structure_at_the_top_by_the_tetragonal_structure": {"cell_A": [[10.388, 0.268, 0.246], [0.22, 10.046, 0.246], [0.22, 0.268, 10.089]], "fractional_positions": {"Sc": "0.9814 0.0057 0.0306; 0.2555 0.5198 0.2963", "Hf": "0.9890 0.0091 0.5284; 0.0089 0.2428 0.7814; 0.9894 0.5041 0.5242; 0.0099 0.7452 0.2753; 0.2373 0.2526 0.5296; 0.2368 0.7459 0.5322; 0.5090 0.2383 0.2837; 0.4979 0.2465 0.7751; 0.5088 0.5126 0.0140; 0.4850 0.4988 0.5190; 0.5086 0.7372 0.2784; 0.7659 0.0188 0.7852; 0.7341 0.2510 0.0344; 0.7428 0.2528 0.5342; 0.7416 0.7572 0.0313", "Zr": "0.0095 0.2445 0.2744; 0.9884 0.5061 0.0322; 0.0126 0.7445 0.7836; 0.2620 0.0100 0.2817; 0.2595 0.0002 0.7792; 0.2315 0.2288 0.0158; 0.2638 0.5062 0.7880; 0.2435 0.7464 0.0359; 0.4942 0.0035 0.0201; 0.4861 0.0045 0.5242; 0.5053 0.7454 0.7661; 0.7655 0.0102 0.2843; 0.7619 0.5092 0.2856; 0.7674 0.5177 0.7822; 0.7496 0.7572 0.5284", "O": "0.1347 0.1082 0.1516; 0.1109 0.1182 0.4016; 0.1413 0.1098 0.6483; 0.1123 0.1082 0.9032; 0.1034 0.3598 0.1216; 0.1617 0.3627 0.3764; 0.0779 0.3524 0.6215; 0.1642 0.3455 0.8602; 0.1421 0.6111 0.1562; 0.1102 0.6230 0.4084; 0.1455 0.6075 0.6537; 0.1153 0.6062 0.9059; 0.0813 0.8529 0.1194; 0.1685 0.8584 0.3730; 0.0820 0.8560 0.6237; 0.1739 0.8413 0.8669; 0.3851 0.1554 0.1483; 0.3580 0.1384 0.4030; 0.3918 0.1339 0.6529; 0.3594 0.1256 0.8959; 0.4103 0.3932 0.3716; 0.3350 0.3853 0.6339; 0.4007 0.3788 0.9110; 0.3945 0.6161 0.1534; 0.3609 0.6433 0.4047; 0.3952 0.6276 0.6526; 0.3673 0.6312 0.9020; 0.3297 0.8996 0.1190; 0.4240 0.9003 0.3643; 0.3348 0.8862 0.6217; 0.4195 0.8918 0.8714; 0.6362 0.1100 0.1538; 0.6144 0.1110 0.4066; 0.6405 0.1212 0.6577; 0.6079 0.1362 0.9059; 0.5680 0.3559 0.1283; 0.6622 0.3525 0.3722; 0.5824 0.3616 0.6284; 0.6556 0.3835 0.8869; 0.6452 0.6111 0.1488; 0.6098 0.6088 0.4034; 0.6483 0.6214 0.6519; 0.6175 0.6367 0.9012; 0.5745 0.8476 0.1188; 0.6698 0.8471 0.3599; 0.5866 0.8600 0.6176; 0.6636 0.8801 0.8821; 0.8854 0.1447 0.1532; 0.8604 0.1390 0.4041; 0.8944 0.1450 0.6508; 0.8550 0.1498 0.9007; 0.8312 0.3966 0.1230; 0.9158 0.3947 0.3744; 0.8269 0.4031 0.6209; 0.9211 0.4012 0.8720; 0.8924 0.6409 0.1537; 0.8603 0.6357 0.4009; 0.8997 0.6427 0.6500; 0.8625 0.6446 0.9038; 0.8274 0.8995 0.1230; 0.9184 0.8935 0.3789; 0.8271 0.9085 0.6210; 0.9217 0.9036 0.8667"}}, "notes_on_the_results": {"doubts": ["The free path reaches the same state as the route by the tetragonal structure over a lower top whose rows are also in step, so that band's barrier may be only an upper bound. The rest of the free path needn't be uniform, though.", "In LDA, the reversed state of the route across the cation planes relaxed to a structure nearer to the tetragonal phase. It ended 0.33 Å rms from the pure tetragonal phase, with 0 atoms over 0.7 Å from its sites, and 18% of the way to the polar phase.", "In PBEsol the band across the cation planes settled on another way than in r²SCAN+rVV10, so its top (127.6 meV per formula unit) isn't counted as this route's barrier.", "In PET-MAD the free path passes through a structure 45 meV per formula unit below both polar states. The barrier that is given counts from the start, and the climb out of that structure is larger.", "On the free path HSE06 has only a point at the r²SCAN+rVV10 top, and is much lower there. Its own top may lie elsewhere on that path and be higher."]}, "run_times": ["tighter r²SCAN+rVV10 relaxations of the phases in our DFT code, 5 runs (95 atoms): 51 to 275 s each on 8 vCPUs (AMD EPYC, Intel Xeon).", "one route's r²SCAN+rVV10 relaxations and elastic bands in our DFT code, with starts and steps from PET-MAD, 4 runs (95 atoms): 625 to 3,893 s each on 8 vCPUs (AMD EPYC, Intel Xeon).", "a search for paths with PET-MAD, and its r²SCAN+rVV10 saddles in our DFT code, 2 runs (95 atoms): 1,083 to 2,111 s each on 16 vCPUs (AMD EPYC, Intel Xeon).", "r²SCAN+rVV10 single points in our DFT code, with a search for lower electronic states and Bader charges (95 atoms): 2,665 s on 8 vCPUs (Intel Xeon).", "the phases, bands and saddle relaxed again in r²SCAN, in our DFT code, with steps from PET-MAD (95 atoms): 3,288 s on 8 vCPUs (Intel Xeon).", "tighter r²SCAN relaxations of the phases in our DFT code (95 atoms): 180 s on 8 vCPUs (AMD EPYC).", "r²SCAN single points in our DFT code, with a search for lower electronic states (95 atoms): 2,842 s on 8 vCPUs (Intel Xeon).", "the phases, bands and saddle relaxed again in PBEsol, in our DFT code, with steps from PET-MAD (95 atoms): 4,471 s on 8 vCPUs (Intel Xeon).", "tighter PBEsol relaxations of the phases in our DFT code (95 atoms): 460 s on 8 vCPUs (Intel Xeon).", "PBEsol single points in our DFT code, with a search for lower electronic states (95 atoms): 292 s on 8 vCPUs (AMD EPYC).", "the phases, bands and saddle relaxed again in LDA, in our DFT code, with steps from PET-MAD (95 atoms): 5,772 s on 8 vCPUs (Intel Xeon).", "tighter LDA relaxations of the phases in our DFT code (95 atoms): 223 s on 8 vCPUs (AMD EPYC).", "LDA single points in our DFT code, with a search for lower electronic states (95 atoms): 176 s on 8 vCPUs (AMD EPYC).", "HSE06 single points in our DFT code, with a search for lower electronic states (95 atoms): 3,724 s on 16 vCPUs (Intel Xeon).", "r²SCAN+rVV10 single points in our DFT code, with a search for lower electronic states and Berry phases (95 atoms): 2,955 s on 8 vCPUs (AMD EPYC).", "r²SCAN single points in our DFT code, with a search for lower electronic states and Berry phases (95 atoms): 2,226 s on 8 vCPUs (AMD EPYC).", "PBEsol single points in our DFT code, with a search for lower electronic states and Berry phases (95 atoms): 511 s on 8 vCPUs (AMD EPYC).", "LDA single points in our DFT code, with a search for lower electronic states and Berry phases (95 atoms): 1,560 s on 8 vCPUs (Intel Xeon).", "HSE06 single points in our DFT code, with a search for lower electronic states (95 atoms): 50 s on one H100."]}